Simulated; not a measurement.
{"formula": "Mg3HgTe4", "space_group": "P-43m", "property": "point defect", "of": {"defect": "N on Te's site"}, "method": {"name": "r²SCAN+rVV10 supercell at one k-point, searched from several starting structures in PBEsol, corrected for its size, and set against HSE06's band edges", "program": "VASP 6.6.1, with our DFT code for the band edges and the permittivity, and pydefect 0.10.1 for the correction", "known_error": "Twenty-four acceptors' levels were 0.26 eV from measured ones on average, and mostly too deep, and localised holes were up to 0.8 eV too deep; formation energies were 0.5 eV off for Schottky and Frenkel pairs, nearly all in halides, and a like calculation of neutral oxygen vacancies was 0.8 eV off."}, "notes": ["Charges from +3 to −1 were calculated, in a supercell of 48 atoms whose images lie 11.2 Å apart. There, at one mean-value k-point, away from Γ, VASP relaxed 18 defect structures with PBEsol, and then, with r²SCAN+rVV10, the best at each charge that the defect held. A relaxation stops, often at its first step in the second functional, once it is predicted to gain under 4 meV more in the first or 8 meV in the second, and that gain is counted. One that runs out of steps may have up to 50 meV left. The size correction (after Kumagai and Oba) uses a static permittivity of 10.0.", "N₂ is taken as no richer than at 1000 K and 1 bar, and all else is at 0 K.", "The remaining notes are on the crystal's structure and ground state.", "The gap in r²SCAN+rVV10 is typically 20 to 30% too narrow, by our tests.", "With spin–orbit coupling a gap in r²SCAN+rVV10 is usually too narrow, so it needn't be nearer the real one than the gap without."], "caution": "Some of these results are doubtful; see the notes after them.", "values": {"host_band_gap_eV": 1.99, "stable_charges": [3, 1, 0, -1], "transition_levels": [{"charges": "+3/+1", "above_valence_band_eV": 0.12, "below_conduction_band_eV": 1.86}, {"charges": "+1/0", "above_valence_band_eV": null, "below_conduction_band_eV": null}, {"charges": "0/-1", "above_valence_band_eV": 0.43, "below_conduction_band_eV": 1.56, "kind": "hole localised at the defect"}], "formation_energy_with_fermi_level_at_valence_band_top_eV": {"+3": 2.91, "+2": 3.18, "+1": 3.16, "0": 3.32, "-1": 3.75}, "formation_energy_with_fermi_level_in_mid_gap_eV": 2.76, "growth_for_these_energies": {"favours_the_defect": "most", "chemical_potentials_from_elements_at_0_K_eV": {"N": -1.03, "Te": -0.32}, "in_equilibrium_with": ["the phases into which the crystal would decompose, in its place", "elemental Hg", "N₂ gas at 1000 K and 1 bar", "solid HgTe from the Materials Project"]}, "unpaired_electrons": {"+3": 0, "+1": 0, "0": 1, "-1": 0}, "capture_of_a_carrier": {"charge_before": 0, "captures": "electron", "zero_phonon_line_eV": 1.56, "relaxation_energy_eV": 0.52, "mean_phonon_energy_meV": 17, "huang_rhys_factor": 31.4, "classical_barrier_to_nonradiative_capture_eV": 0.52, "emission_peak_if_radiative_eV": 1.04, "emission_width_at_300_K_eV": 0.39}}, "structure": {"cell": {"a": 6.459}, "sites": [["Mg", "3c", 0, 0.5, 0.5], ["Hg", "1a", 0, 0, 0], ["Te", "4e", 0.2538, 0.2538, 0.2538]], "relaxed_in": "r²SCAN+rVV10", "starting_structure": "a calculated one, made by putting other elements into a structure from the Materials Project or the Crystallography Open Database and relaxing it with the learned potential PET-OMat"}, "ground_state": {"method": "r²SCAN+rVV10", "program": "our DFT code", "energy_above_hull_meV_per_atom": 10, "magnetic_order": "none"}, "notes_on_the_results": {"notes": ["Aligned by the mean electrostatic potential, HSE06's valence-band top lies 0.25 eV below r²SCAN+rVV10's, and its conduction-band bottom 0.18 eV above r²SCAN+rVV10's, whose gap is 1.55 eV with the supercell's settings. These values leave out spin–orbit coupling, which narrows the ground state's gap by 0.24 eV. Unless it is said below, a deep level stays put while those edges move, so its depth changes by that edge's shift.", "The level (+3/+1) takes more than one electron at once (negative U), and there the charge +2 lies 0.15 eV higher. The level (+1/0) isn't settled, since if the localised hole comes out too deep, it comes out too near the valence band. The crossing (+1/−1) doesn't depend on that, and lies 0.30 eV above the valence-band top. At the level (0/−1) the hole is localised on a single Te (one with 1 Hg and 3 Mg neighbours). Its energy is taken from the orbital that it empties, in the distorted cell with that orbital filled, since r²SCAN would spread it out, and moves with the valence-band top from r²SCAN to HSE06.", "At a charge of −1, it has 3 Mg at 2.04 Å and 1 Hg at 2.24 Å, where Te had 3 Mg at 2.78 Å and 1 Hg at 2.84 Å, and one Hg atom has moved 0.8 Å towards the defect's site. At a charge of +1, it has 3 Mg at 2.08 Å and 1 Te at 2.18 Å, where Te had 3 Mg at 2.78 Å and 1 Hg at 2.84 Å (of which 1 Hg is now 4.82 Å away), and lies 1.3 Å off the site, and one Te atom has moved 1.2 Å towards the defect's site. At a charge of +3, it has 1 Te at 2.07 Å and 3 Mg at 2.08 to 2.13 Å, where Te had 3 Mg at 2.78 Å and 1 Hg at 2.84 Å (of which 1 Hg is now 4.55 Å away), and lies 1.0 Å off the site, and one Te atom has moved 1.8 Å towards the defect's site, and two Te have formed a bond of 2.82 Å. At a charge of 0 the defect has the localised hole. 66% of its orbital is on one Te, with 6% on another Te nearby. The first Te's 3 bonds to Mg, of 2.79 to 2.82 Å, lengthen by between 0.00 and 0.05 Å, and its bond to Hg, of 2.99 Å, lengthens by 1.04 Å. The Te moves 0.58 Å relative to those neighbours.", "These energies put the crystal 10 meV per atom above its competing phases of other formulas, which is within the functional's error, so it is taken as level with them, which narrows the chemical potentials' range or fixes them.", "At a charge of 0 the defect can capture an electron from the conduction-band bottom, which frees 1.56 eV. The atoms then move, by 11.0 amu^½ Å in mass-weighted distance, and give 0.52 eV to phonons, so the emission peaks at 1.04 eV. Of that relaxation, 0.05 eV is the correction for the cell's size, mostly for the ions' polarisation beyond it. The motion and its forces are only those within the cell. By the forces that set off that motion, the phonons' mean energy is 17 meV, and so the Huang–Rhys factor is 31. That makes the band 0.22 eV wide at half its height in the cold, and 0.39 eV at 300 K. The two states' parabolas cross 0.52 eV up, which is the classical barrier to capture without light. Any error in HSE06's gap passes into these energies. Stiff modes rule the phonons' mean energy, so the Huang–Rhys factor is a lower bound. In our tests in GaN, this method's emission peaks were 0.15 to 0.9 eV too low.", "That near the valence-band top, and at so high a charge, (+3/+1) may not lie in the gap at all, given the error of the correction for the cell's size.", "These numbers aren't settled, and are only for information. Counted from the valence-band top, the runs put the level (+1/0) at 0.17 eV.", "The level (+3/+1) lies inside r²SCAN's own valence band, and would leave the gap if it moved with that edge to HSE06's. The charge 0 is stable by only 0.13 eV, which is within this method's error, so it may not be stable at all. Only the nearest neighbours are listed, so longer bonds may be left out."]}, "run_times": {"this_property": ["Our DFT code, r²SCAN single point, 2 runs (8 atoms): 6 s (128 k-points) and 9 s (32 k-points) on 4 vCPUs (AMD EPYC).", "Our DFT code, r²SCAN single point with band energies, 3 runs (8 atoms): from 5 s (32 k-points, bands at 4 k-points) to 6 s (5×5×5 k-mesh, bands at 4 k-points) on 4 vCPUs, summing to 17 s.", "Our DFT code, HSE06 single point (8 atoms, 32 k-points): 12 s on 16 vCPUs (AMD EPYC).", "Our DFT code, r²SCAN DFPT Γ-point phonons, permittivity and Born charges with their ground state (8 atoms, 54 k-points, further k-points of its own for the field's response): 3.1 min on 4 vCPUs (Intel Xeon Platinum 8488C).", "pydefect, finite-size charge corrections, 27 runs: 2 to 4 s each on 4 vCPUs (AMD EPYC), summing to 76 s.", "Its runs, timed or not, include those on the perfect crystal, and any on an element, but not those behind its hull of competing phases."]}}